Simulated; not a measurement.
{"formula": "Ca2Cu3AgAs4", "space_group": "P-4m2", "property": "relaxed structure and formation energy", "method": {"name": "r²SCAN", "program": "dft", "known_error": "On compounds other than oxides and halides in our tests, it missed measured formation enthalpies by 0.06 eV per atom and volumes by 1.6% on average. Its competing phases and elements may have used any of our builds. Put on one zero, their energies agreed within 0.13 meV per atom in nine of ten, but about one magnetic run in fifty ended in another state."}, "notes": ["A learned potential took the relaxation's first steps, and DFT finished it. No distortion of lower symmetry was looked for, except any that an order of spins or orbitals brings, so the crystal may be unstable against one.", "The hull is built from a list of measured and predicted phases of these elements, in the same method. Most of those were relaxed by a learned potential and then loosely by DFT, which in a few left the potential's cell as it was.", "In our tests the cohesive energies of 22 transition metals missed by 0.4 eV per atom on average, and a compound carries its elements' errors in proportion.", "The states at the Fermi level are averaged over about 0.1 eV.", "A label such as Cu1 counts that element's sites, in the structure's order.", "Our list of phases has no other structure of this formula, so none was compared."], "values": {"formation_energy_eV_per_atom": -0.536, "energy_above_hull_meV_per_atom": 48, "cohesive_energy_eV_per_atom": 3.56, "band_gap_eV": 0.0, "states_at_fermi_level_per_eV_per_atom": 0.31, "unenhanced_sommerfeld_coefficient_mJ_per_K2_per_mol_of_atoms": 0.73, "density_g_per_cm3": 6.1, "volume_Å3_per_atom": 18.45, "magnetic_order": "none", "dimensions_of_bonding": 3, "is_polar": false, "nearest_neighbours_Å": {"Cu–As": 2.35, "Ag–As": 2.61, "Ca–As": 3.15}, "neighbours": {"Ca": "8 As (4 at 3.15 and 4 at 3.37 Å), 6 Cu (4 at 3.25 and 2 at 3.34 Å) and 2 Ag at 3.34 Å", "Cu1": "4 As at 2.61 Å, 4 Ag at 2.97 Å and 4 Ca at 3.34 Å [CuAs₄ tetrahedron]", "Cu2": "5 As (1 at 2.35 and 4 at 2.48 Å) [distorted CuAs₅ square pyramid]", "Ag": "4 As at 2.61 Å, 4 Cu at 2.97 Å and 4 Ca at 3.34 Å [AgAs₄ tetrahedron]", "As1 and As2": "4 Cu at 2.48 Å, 4 As at 2.97 Å and 4 Ca at 3.37 Å", "As3": "3 Cu (1 at 2.35 and 2 at 2.61 Å), 2 Ag at 2.61 Å and 4 Ca at 3.15 Å"}, "shortest_distances_of_other_pairs_Å": {"Cu–Cu": 3.98}, "lowest_mixture_of_other_formulas": [{"formula": "Ca2Cu3As4", "space_group": "C222", "share_of_atoms": 0.9, "formation_energy_eV_per_atom": -0.649, "structure_is_from": "our own calculations"}, {"formula": "Ag", "share_of_atoms": 0.1}], "energy_above_that_mixture_meV_per_atom": 48}, "structure": {"cell": {"a": 4.204, "c": 10.44}, "sites": [["Ca", "2g", 0, 0.5, 0.2482], ["Cu", "1a", 0, 0, 0], ["Cu", "2g", 0, 0.5, 0.6267], ["Ag", "1b", 0.5, 0.5, 0], ["As", "1c", 0.5, 0.5, 0.5], ["As", "1d", 0, 0, 0.5], ["As", "2g", 0, 0.5, 0.8522]], "relaxed_in": "r²SCAN", "before_relaxation": {"source": "a calculated one from the Alexandria database", "space_group": "P-4m2", "cell": {"a": 4.244, "c": 10.547}, "sites": [["Ca", "2g", 0, 0.5, 0.2487], ["Cu", "1a", 0, 0, 0], ["Cu", "2g", 0, 0.5, 0.6282], ["Ag", "1b", 0.5, 0.5, 0], ["As", "1c", 0.5, 0.5, 0.5], ["As", "1d", 0, 0, 0.5], ["As", "2g", 0, 0.5, 0.8533]]}}, "notes_on_the_results": {"notes": ["Through its 8 As, Ca shares faces with 4 Ca and 5 Cu, edges with 4 Ca, 2 Cu and 2 Ag, and corners with 4 Ca, 8 Cu and 4 Ag. Through its 4 As, Cu1 shares edges with 4 Ca and 4 Ag, and corners with 8 Ca and 8 Cu (Cu–As–Cu 107 to 126°). Through its 5 As, Cu2 shares faces with 5 Ca, edges with 4 Cu, and corners with 4 Ca, 6 Cu (Cu–As–Cu 116 to 126°) and 2 Ag. Through its 4 As, Ag shares edges with 4 Ca and 4 Cu, and corners with 8 Ca, 4 Cu and 4 Ag (Ag–As–Ag 107°).", "The formation energy is relative to fcc Ca, fcc Cu, fcc Ag and black As (not its usual form).", "No lower state came from starting with parallel spins."]}, "run_times": {"relaxation_and_ground_state": ["The learned potential PET-MAD, first guess at the structure, which DFT may not use (10 atoms): 15 s on 4 vCPUs (AMD EPYC).", "r²SCAN single point, 5 runs (10 atoms): from 6 s (196 k-points, light settings) to 14 s (486 k-points) on 4 vCPUs (AMD EPYC), summing to 51 s.", "r²SCAN relaxation (10 atoms, 196 k-points, 5 steps): 15 s on 4 vCPUs (AMD EPYC).", "r²SCAN relaxation (10 atoms, 486 k-points, 4 steps): 16 s on 16 vCPUs (Intel Xeon).", "r²SCAN single point with band energies (10 atoms, 256 k-points, bands at 126 k-points): 18 s on 16 vCPUs (Intel Xeon).", "Together these used 14 vCPU-minutes."]}}